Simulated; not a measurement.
{"formula": "Hf2ZrCo3", "space_group": "Cmmm", "property": "magnetocrystalline anisotropy and orbital moments", "method": {"name": "r²SCAN with spin–orbit coupling, in the projected form, by second variation, summed by tetrahedra", "program": "dft", "known_error": "On 20 ferromagnetic metals in our tests, given their measured structures and orders, it had the measured easy direction for 16 and the anisotropy constant within a factor of two for 10, but another order can reverse its sign. r²SCAN has no unique form for spins that can tilt. On 60 random magnets with small cells, in the DFT code but with smearing, older PAW data and coarser k-meshes, the spin–orbit part in its multicollinear form, which we trust less, differed from the projected form's by a median of 21%, and had the other sign for 6. In the projected form, second variation came within 10% of self-consistent runs for 56 of the 58 of those that had both."}, "notes": ["With so heavy an element, second variation can be a third off a self-consistent result.", "The anisotropy is for 0 K, and includes the dipolar energy. We haven't tested the orbital moments against measurements.", "An element's sites are numbered as they come in the structure.", "The remaining notes are on the crystal's structure and ground state.", "r²SCAN puts the magnetic metals Cr, Fe and Co too low in energy beside many of their compounds, so one that has been made can seem unstable, most of all where that element is among its competing phases.", "r²SCAN can give a metal moments that are too large, or that the real one lacks, and can choose the wrong order."], "caution": "Some of these results are doubtful; see the notes after them.", "values": {"anisotropy_constant_MJ_per_m3": 0.2, "anisotropy_energy_meV_per_magnetic_atom": 0.041, "easy_axis": "c", "hard_axis": "a", "direction_is_clear_of_the_k_point_error": false, "spin_magnetisation_T": 0.35, "orbital_moments_μB": {"spins along c": {"Hf": -0.011, "Zr": -0.022, "Co1": 0.061, "Co2": 0.063}, "spins along b": {"Hf": -0.015, "Zr": -0.012, "Co1": 0.051, "Co2": 0.068}}}, "structure": {"cell": {"a": 4.502, "b": 13.513, "c": 3.181}, "sites": [["Hf", "4i", 0, 0.3328, 0], ["Zr", "2a", 0, 0, 0], ["Co", "2c", 0.5, 0, 0.5], ["Co", "4j", 0, 0.1685, 0.5]], "relaxed_in": "r²SCAN", "starting_structure": "a calculated one from the Alexandria database"}, "ground_state": {"method": "r²SCAN", "program": "dft", "energy_above_hull_meV_per_atom": 2, "magnetic_order": "ferromagnetic"}, "notes_on_the_results": {"notes": ["Spin–orbit coupling is added to the collinear state by second variation. In r²SCAN the spin moments within atomic spheres are Hf −0.19, Zr −0.20, Co1 1.48, Co2 1.46 μB.", "The easiest direction comes out as c. Spins along b cost 0.041 meV per magnetic atom more, and along a, the hardest, 0.099. The barrier between the first two is K = 0.203 MJ/m³, to within about 0.149 from the k-points and how they are summed. K is too near its error, so which direction is easier isn't settled.", "In meV per magnetic atom, the energy along b less that along c is made of +0.041 from spin–orbit coupling in second variation with smearing, +0.000 from removing the smearing and +0.000 from the dipolar fields between the atoms (without a sample's shape). Half the change in each element's spin–orbit energy is Hf +0.050, Zr −0.018, Co −0.001. That splits what two elements cause together equally between them, and would add up to the first part if second order were exact.", "Orbital moments are means over a site's atoms, projected on orthogonalised (Löwdin) atomic orbitals, in second variation, and positive where parallel to the atom's spin.", "The anisotropy field 2|K|/M would be 1.48 T and the hardness 1.46, but no field, magnetic hardness or energy product is given as a value, since K's sign isn't settled.", "The dipolar part is summed over the spin density of the run without spin–orbit coupling. It leaves out each atom's field on itself, taking an atom to be all the points that lie nearest to it.", "In its projected form, r²SCAN sees the spin density only along the direction that is being tested, so a tilt of the spins away from that direction has no exchange field.", "The finest k-mesh has 10,368 points. The directions' energies are summed on it by tetrahedra, which have no smearing but converge more slowly with the k-mesh. The density, the spin and orbital moments and the elements' shares have a Gaussian smearing of 0.1 eV. The PAW data and the cutoff, of 561 eV, are the defaults of the DFT code."]}, "run_times": {"this_property": ["r²SCAN single point (6 atoms, 384 k-points, spin-polarised): 33 s on 4 vCPUs (Intel Xeon).", "NumPy and SciPy, dipolar sum over the spin density: 5 s on 4 vCPUs (Intel Xeon).", "r²SCAN single point with force-theorem magnetic anisotropy, continued from the converged state, 2 runs (6 atoms, 384 k-points, spin-polarised): 3.4 min (3,072-point k-mesh for the non-self-consistent bands) and 8.1 min (10,368-point k-mesh for the non-self-consistent bands) on 4 vCPUs (Intel Xeon).", "Together these used 48 vCPU-minutes."]}}